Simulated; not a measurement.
{"formula": "Ag3(NO3)2(N3)", "space_group": "Cmc2_1", "property": "surface energy and band edges", "of": {"face": "(1 0 0)", "terminations": ["O, with Ag at 0.33 Å beneath it as cut", "AgN3, with O at 1.48 Å beneath it as cut"]}, "method": {"name": "r²SCAN on a slab, with HSE06 for the band edges that are marked so", "program": "dft", "known_error": "In our tests on ten faces, ionisation energies were on average 0.4 eV off in HSE06 and 0.8 in r²SCAN, and up to 1.1 and 1.7 too low (MgO), and seven faces' affinities 0.3 and 0.4 eV off on average, and up to 0.9 and 1.2; the surface energy is untested."}, "notes": ["The band edges are the crystal's own, and leave out the face's states in the gap, which either side may hold.", "The cut breaks 7.4 Ag–N (2.38 to 2.46 Å) and 3.7 Ag–O (2.60 Å) bonds per nm², besides 3.7 Ag–O (2.69 Å) contacts, for the two new faces together.", "The slab's two sides differ, so its energy and stress are their means, and any pair of numbers is in the order of the terminations.", "The slab is bare and stoichiometric. A learned potential (PET-OMat) chose its cut and starting positions, from which r²SCAN relaxed it, with its middle held. A reconstruction may have been missed.", "The remaining notes are on the crystal's structure and ground state.", "r²SCAN makes azides too stable beside N₂. So an azide can seem stable though the real one would release energy by giving off N₂.", "r²SCAN puts Cu's and Ag's filled d levels too high, so such a compound's gap is typically 0.8 to 1.5 eV too narrow, and can close."], "structure": {"cell": {"a": 13.205, "b": 5.857, "c": 9.278}, "sites": [["Ag", "4a", 0, 0.0774, 0], ["Ag", "8b", 0.1374, 0.4087, 0.4387], ["N", "4a", 0, 0.2939, 0.5876], ["N", "4a", 0, 0.3234, 0.713], ["N", "4a", 0, 0.3585, 0.8378], ["N", "8b", 0.1979, 0.1288, 0.1697], ["O", "8b", 0.1122, 0.1676, 0.2238], ["O", "8b", 0.2016, 0.0614, 0.0399], ["O", "8b", 0.2235, 0.3416, 0.7399]], "relaxed_in": "r²SCAN", "starting_structure": "a measured one from the Crystallography Open Database", "slab": {"atoms": 84, "thickness_A": 19.8, "surface_cell": {"a": 5.86, "b": 9.28, "gamma": 90.0}}}, "values": {"mean_surface_energy_J_per_m2": 0.27, "ionisation_energy_eV": [6.3, 5.83], "electron_affinity_eV": [3.85, 3.37], "ionisation_energy_hse06_eV": [7.04, 6.43], "electron_affinity_hse06_eV": [3.46, 2.85], "filled_surface_states_above_valence_top_eV": 0.15, "mean_tensile_surface_stress_averaged_over_directions_N_per_m": -0.2, "outer_atoms_move_out_from_slab_middle_A": [{"O": 0.02}, {"Ag": -0.28, "N": -0.03}]}, "ground_state": {"method": "r²SCAN", "program": "dft", "energy_above_hull_meV_per_atom": 168, "magnetic_order": "none"}, "notes_on_the_results": {"notes": ["Another cut of this face gives 0.35 J/m²."]}, "run_times": {"this_property": ["The learned potential PET-OMat, first guess at the structure, which DFT may not use (28 atoms): 10 s on 4 vCPUs (AMD EPYC).", "The learned potential PET-OMat, screening and relaxations of candidate slabs, 3 runs (at most 128 atoms): from 6.7 min (1 face) to 20 min (13 faces) on 16 vCPUs, summing to 34 min.", "r²SCAN relaxation in a fixed cell, 12 runs (cell with vacuum): from 36 s (56 atoms, 6 k-points, 9 steps) to 2.0 min (168 atoms, 4 k-points, 7 steps) on 16 vCPUs (AMD EPYC), summing to 15 min.", "r²SCAN single point, 17 runs: from 14 s (56 atoms, 6 k-points, cell with vacuum) to 1.9 min (168 atoms, 6 k-points, cell with vacuum) on 16 vCPUs (AMD EPYC), summing to 11 min.", "r²SCAN single point, 5 runs: from 25 s (28 atoms, 48 k-points) to 53 s (56 atoms, 4 k-points, cell with vacuum) on 4 vCPUs (AMD EPYC), summing to 3.4 min.", "r²SCAN single point with band energies, 6 runs (cell with vacuum): from 63 s (84 atoms, 9 k-points, bands at 14 k-points) to 4.1 min (168 atoms, 6 k-points, bands at 12 k-points) on 16 vCPUs (AMD EPYC), summing to 13 min.", "r²SCAN single point with band energies, 2 runs (28 atoms, bands at 1 k-point): 19 s (32 k-points) and 22 s (45 k-points) on 4 vCPUs (AMD EPYC).", "HSE06 single point with band energies (28 atoms, 45 k-points, bands at 2 k-points): 37 s on 16 vCPUs (AMD EPYC).", "HSE06 single point, 6 runs (cell with vacuum): from 64 s (56 atoms, 4 k-points) to 2.0 min (112 atoms, 2 k-points) on 16 vCPUs (AMD EPYC), summing to 10 min.", "Together these used 23 vCPU-hours.", "These runs were for 6 cuts of its faces together."]}}